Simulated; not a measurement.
{"formula": "YbBO3", "space_group": "R-3c", "property": "band gap and magnetic moments under pressure", "method": {"name": "r²SCAN, from cells of slightly less and more volume with the shape and atoms relaxed, at 0 K", "program": "dft", "known_error": "In our tests of r²SCAN on nine mostly stiff crystals without moments, the gap's dE/d ln V was on average 1.0 eV from the measured one and its dE/dP 7 meV per GPa, though a soft crystal's error per GPa can be many times that, and those tests say nothing of a magnet's slopes."}, "notes": ["The slopes leave out spin–orbit coupling, which can change them.", "The remaining notes are on the crystal's structure and ground state.", "The measured crystal that matches it was made under high pressure, and may be only metastable at normal pressure.", "A real form can lie above another if it is made at high pressure or temperature. DFT can also misrank two forms, as r²SCAN puts rutile above anatase, and hcp Co above bcc.", "r²SCAN binds trivalent Yb too weakly, by about 0.6 eV for each Yb atom beyond its usual error, and divalent YbCl₂ by 0.4, in our tests against measurement. It also puts Yb's filled 4f levels too high, which narrows the gap of a compound of divalent Yb or closes it.", "Beside the open 4f shell of trivalent Ce, Eu or Yb, the gap in r²SCAN usually opens at the 4f levels, and was 4 to 8 times too narrow in our tests on five oxides.", "r²SCAN can choose the wrong magnetic order, or give one to a crystal that really has none."], "caution": "Some of these results are doubtful; see the notes after them.", "structure": {"cell": {"a": 4.924, "c": 16.302}, "sites": [["Yb", "6b", 0, 0, 0], ["B", "6a", 0, 0, 0.25], ["O", "18e", 0.2798, 0, 0.25]], "relaxed_in": "r²SCAN", "starting_structure": "a measured one from the Crystallography Open Database"}, "values": {"gap_slope_with_pressure_meV_per_GPa": null, "gap_slope_with_log_volume_eV": null, "least_direct_gap_slope_with_log_volume_eV": null, "log_moment_slope_with_log_volume": 0.03, "hydrostatic_bulk_modulus_GPa": 147}, "ground_state": {"method": "r²SCAN", "program": "dft", "energy_above_hull_meV_per_atom": 35, "band_gap_eV": 0.7, "band_gap_with_spin_orbit_eV": 0.64, "magnetic_order": "ferromagnetic", "kind_of_order_is_decided_in_this_method": false}, "notes_on_the_results": {"notes": ["With 2% less and more volume (steps of 0.02 in ln V), and the shape and atoms relaxed, in the same magnetic order, the pressure changes by +3.06 and −2.80 GPa, which is a bulk modulus of 147 GPa. Each 1% of volume changes a by 0.20% and c by 0.59%.", "The r²SCAN gap changes by +35 meV when squeezed and by −44 meV when stretched. Those make no single slope. The squeezed side alone gives a dE/d ln V of −1.76 eV and the stretched side −2.19, and neither counts as a result.", "The least direct gap changes by +39 meV when squeezed and by −48 meV when stretched. Those make no single slope. The squeezed side alone gives a dE/d ln V of −1.96 eV and the stretched side −2.42, and neither counts as a result.", "The integral of the spin density's size, which is 0.21 μB per atom, changes by −0.04% when squeezed and by +0.06% when stretched, so d ln m/d ln V is 0.03. The net moment doesn't change.", "Its elastic constants didn't settle whether the structure is mechanically stable, and these results are for it with its symmetry kept.", "The remaining notes are on the crystal's structure and ground state.", "The crystal lies 35 meV per atom above another structure of this formula, one built by analogy with a form of ErBO₃, in space group C2/c.", "The magnetic order is undecided, since the lowest states are too close to rank with confidence.", "A distortion to a lower symmetry strains the crystal by up to 0.8% and shifts atoms by up to 0.02 Å, which is averaged out in the structure that is given."]}, "run_times": {"this_property": ["r²SCAN relaxation in a fixed cell, 7 runs (10 atoms, 320 k-points, spin-polarised): from 87 s (2 steps) to 3.5 min (5 steps) on 16 vCPUs (AMD EPYC), summing to 15 min.", "r²SCAN relaxation in a fixed cell, with its SCF unconverged (10 atoms, 320 k-points, spin-polarised): 67 s on 16 vCPUs (AMD EPYC).", "r²SCAN single point with band energies, 3 runs (10 atoms, 320 k-points, bands at 75 k-points, spin-polarised): 40 to 78 s each on 16 vCPUs (AMD EPYC), summing to 3.1 min.", "Together these used 5.1 vCPU-hours."]}}